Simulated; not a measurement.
{"formula": "CuScGeTe3", "space_group": "Cmcm", "property": "orbital make-up of the electronic states", "method": {"name": "r²SCAN+rVV10, with Löwdin's projections of the states", "program": "our DFT code", "known_error": "In our tests on 61 crystals, our DFT code and VASP agreed within 0.05 eV on a centre and 1 point on a share nine times in ten, but another choice of orbitals often changes a share by 10 to 60% of itself, and typically moves a centre by 0.1 eV, or by 0.3 for an early metal's d and 0.7 for a metal's p."}, "notes": ["Our DFT code projects the states on free atoms' orbitals, made orthogonal by Löwdin's method, and our own script averages over energy, so counts and shares are approximate.", "A shell's centre is the mean energy of the middle 80% of its filled states, over all its element's atoms, and its marks are the means around their 10% and 90% points. Its count includes its share of the bonds, so a formally empty shell has one too.", "Energies are from the Fermi level, and states are counted down to −12 eV, or −17 for Sc 3d, Ge 4s, Ge 4p, Te 5s and Te 5p. A shell may have gaps between its marks, so its centre is a mean and needn't be a level. Weight in a distant band can pull a mark far out, and the centre too.", "Densities of states are of both spins, and are converged to about 5%, except beside narrow peaks and in dips. Those at the Fermi level are averaged over about 0.1 eV, so beside a steep edge they take in its tail.", "The rest of the states lies in shells that aren't named, such as most elements' outer s, or in no orbital, as between the atoms. Most metals' empty p shells aren't projected on, so their neighbours' counts and shares take in part of that weight.", "The d shell of Sc is wide enough to take in part of the neighbours' states, so its weight in the filled states and at the Fermi level can be too high.", "These states are calculated without spin–orbit coupling, which would split Te 5p.", "The remaining notes are on the crystal's structure and ground state.", "r²SCAN+rVV10 puts Cu's and Ag's filled d levels too high, so such a compound's gap is typically 0.6 to 1.1 eV too narrow, and can close."], "caution": "The crystal's structure or ground state is in some doubt; see the notes after the results.", "structure": {"cell": {"a": 4.006, "b": 14.348, "c": 10.88}, "sites": [["Cu", "4c", 0, 0.4614, 0.25], ["Sc", "4a", 0, 0, 0], ["Ge", "4c", 0, 0.8247, 0.25], ["Te", "4c", 0, 0.0786, 0.25], ["Te", "8f", 0, 0.357, 0.0524]], "relaxed_in": "r²SCAN+rVV10", "starting_structure": "a calculated one from the Open Quantum Materials Database"}, "values": {"filled_shells": {"Cu 3d": {"electrons_per_atom": 9.7, "centre_eV": -3.36, "lower_mark_eV": -4.3, "upper_mark_eV": -2.1}, "Sc 3d": {"electrons_per_atom": 1.8, "centre_eV": -2.65, "lower_mark_eV": null, "upper_mark_eV": -1.1}, "Ge 4s": {"electrons_per_atom": 1.9, "centre_eV": -7.73, "lower_mark_eV": -11.1, "upper_mark_eV": -2.1}, "Ge 4p": {"electrons_per_atom": 2.1, "centre_eV": null, "lower_mark_eV": null, "upper_mark_eV": -1.6}, "Te 5s": {"electrons_per_atom": 1.8, "centre_eV": -11.48, "lower_mark_eV": -12.5, "upper_mark_eV": -7.4}, "Te 5p": {"electrons_per_atom": 4.5, "centre_eV": -3.01, "lower_mark_eV": -5.4, "upper_mark_eV": -1.1}}, "states_at_the_fermi_level_per_eV_per_atom": 0.12, "mean_states_per_eV_per_atom_in_ranges_from_the_fermi_level": {"−1.5 to 0 eV": 0.43, "−0.3 to 0 eV": 0.1, "0 to 0.3 eV": 0.13, "0 to 1.5 eV": 0.45}, "shares_at_the_fermi_level_percent": {"Te 5p": 53, "Ge 4p": 22, "Cu 3d": 11, "Sc 3d": 9, "Ge 4s": 1, "the rest": 4}, "states_at_the_fermi_level_per_eV_per_atom_of_its_element": {"Cu 3d": 0.078, "Sc 3d": 0.062, "Ge 4s": 0.01, "Ge 4p": 0.15, "Te 5s": 0.001, "Te 5p": 0.13}}, "ground_state": {"method": "r²SCAN+rVV10", "program": "our DFT code", "energy_above_hull_meV_per_atom": 118, "magnetic_order": "none"}, "notes_on_the_results": {"notes": ["Part of Ge 4p lies far down, among the s bands, which pull its lower mark down to −10.0 eV, and can pull its centre too, which comes out at −4.06 eV, so neither is given as a value.", "Part of Sc 3d lies far down, among the s bands, which pull its lower mark down to −7.7 eV, so that isn't given as a value.", "Within 1.5 eV of the Fermi level the density of states, per eV and atom and averaged over about 0.1 eV, is highest (0.92) at +1.35 eV. Within 1.5 eV of the Fermi level it is lowest (0.091) at −0.30 eV.", "The remaining notes are on the crystal's structure and ground state.", "The crystal's relaxation moved far from the starting structure."]}, "run_times": {"this_property": ["Our DFT code, r²SCAN+rVV10 single point with density of states (12 atoms, 324 k-points, 1,734-point k-mesh for the density of states): 73 s on 16 vCPUs (AMD EPYC)."]}}